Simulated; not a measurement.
{"formula": "NH4NaSO4·2H2O", "space_group": "P2_12_12_1", "property": "surface energy and band edges", "of": {"face": "(0 0 1)", "termination": "H, with H at 0.30 Å and 2 O at 0.46 Å beneath it as cut"}, "method": {"name": "r²SCAN+rVV10 on a slab, with HSE06 for the band edges that are marked so", "program": "dft", "known_error": "In our tests on ten faces, ionisation energies were on average 0.4 eV off in HSE06 and 0.8 in r²SCAN, and up to 1.1 and 1.7 too low (MgO), and seven faces' affinities 0.3 and 0.4 eV off on average, and up to 0.9 and 1.2; the surface energy is untested."}, "notes": ["The band edges are the crystal's own, and leave out the face's states in the gap.", "Layers, chains or molecules can stay where the learned potential left them, with forces under the limit, so the outer atoms' moves are unsure.", "The cut breaks only hydrogen bonds, 12.1 H···O (1.78 to 1.82 Å) per nm², for the two new faces together.", "The slab is bare and stoichiometric. A learned potential (PET-OMat) chose its cut and starting positions, from which r²SCAN+rVV10 relaxed it, with its middle held. A reconstruction may have been missed.", "The remaining notes are on the crystal's structure and ground state.", "The gap in r²SCAN+rVV10 is typically 20 to 30% too narrow, by our tests."], "caution": "Some of these results are doubtful; see the notes after them.", "structure": {"cell": {"a": 6.193, "b": 8.011, "c": 12.637}, "sites": [["Na", "4a", 0.0813, 0.2315, 0.4873], ["N", "4a", 0.1362, 0.1451, 0.1568], ["H", "4a", -0.0011, 0.7203, 0.3418], ["H", "4a", 0.1267, 0.6001, 0.824], ["H", "4a", 0.1385, 0.077, 0.0876], ["H", "4a", 0.1407, 0.0665, 0.2215], ["H", "4a", 0.1601, 0.4724, 0.9133], ["H", "4a", 0.2066, 0.7675, 0.1981], ["H", "4a", 0.2324, 0.4066, 0.6527], ["H", "4a", 0.2339, 0.7746, 0.6578], ["S", "4a", 0.1235, 0.1071, 0.884], ["O", "4a", 0.0731, 0.5828, 0.6828], ["O", "4a", 0.1088, 0.2668, 0.9403], ["O", "4a", 0.1406, 0.9677, 0.9607], ["O", "4a", 0.1718, 0.592, 0.8977], ["O", "4a", 0.1833, 0.8939, 0.3133], ["O", "4a", 0.1955, 0.6985, 0.1347]], "relaxed_in": "r²SCAN+rVV10", "starting_structure": "a calculated one from the Materials Project", "slab": {"atoms": 136, "thickness_A": 25.3, "surface_cell": {"a": 6.19, "b": 8.01, "gamma": 90.0}}}, "values": {"surface_energy_J_per_m2": 0.33, "ionisation_energy_eV": 7.05, "electron_affinity_eV": 1.35, "ionisation_energy_hse06_eV": 7.9, "electron_affinity_hse06_eV": 0.87, "gap_at_face_eV": 5.25, "filled_surface_states_above_valence_top_eV": 0.46, "tensile_surface_stress_averaged_over_directions_N_per_m": 0.2, "outer_atoms_move_out_from_slab_middle_A": {"H": -0.49}}, "ground_state": {"method": "r²SCAN+rVV10", "program": "dft", "energy_above_hull_meV_per_atom": 1, "magnetic_order": "none"}, "notes_on_the_results": {"notes": ["Relaxing moves H atoms by up to 1.6 Å, so the values are of a face that has rearranged, and may no longer end as it was cut.", "Another cut of this face gives 0.42 J/m²."]}, "run_times": {"this_property": ["The learned potential PET-OMat, first guess at the structure, which DFT may not use (68 atoms): 30 s on 4 vCPUs (AMD EPYC).", "The learned potential PET-OMat, screening and relaxations of candidate slabs, 6 runs: from 12 s (at most 128 atoms) to 19 min (at most 200 atoms, 4 faces) on 16 vCPUs, summing to 40 min.", "r²SCAN+rVV10 relaxation in a fixed cell, 9 runs (cell with vacuum): from 31 s (68 atoms, 6 k-points, 6 steps) to 3.0 min (204 atoms, 4 k-points, 18 steps) on 16 vCPUs, summing to 12 min.", "r²SCAN+rVV10 single point, 16 runs: from 10 s (68 atoms, 4 k-points, cell with vacuum) to 60 s (204 atoms, 6 k-points, cell with vacuum) on 16 vCPUs, summing to 6.8 min.", "r²SCAN+rVV10 single point with band energies, 6 runs: from 12 s (68 atoms, 18 k-points, bands at 1 k-point) to 3.1 min (204 atoms, 6 k-points, bands at 14 k-points, cell with vacuum) on 16 vCPUs, summing to 7.9 min.", "HSE06 single point with band energies (68 atoms, 12 k-points, bands at 1 k-point): 34 s on 16 vCPUs (AMD EPYC).", "HSE06 single point, 4 runs (cell with vacuum): from 25 s (68 atoms, 4 k-points) to 67 s (136 atoms, 2 k-points) on 16 vCPUs (AMD EPYC), summing to 2.9 min.", "Together these used 19 vCPU-hours.", "These runs were for 5 cuts of its faces together."]}}